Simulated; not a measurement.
{"formula": "GaV4S8", "space_group": "F-43m", "property": "the band gap in LAK, TASK, mTASK or HLE17, semilocal stand-ins for a hybrid", "method": {"name": "a meta-GGA made for gaps, starting from the crystal as relaxed in r²SCAN", "program": "VASP 6.6.1", "settings": {"functional": "mTASK"}, "run_in": "mTASK", "in_general": "Each meta-GGA is self-consistent on the ground state's structure and magnetic order, without spin–orbit coupling. Against measured gaps, our mean signed errors for s–p semiconductors and for insulators over 4.5 eV were: TASK +0.1 and −0.5 eV, mTASK +0.4 and +0.5, LAK −0.2 and −2.4, HLE17 −0.3 and −1.7, and r²SCAN −0.6 and −2.5. All were low for oxides with empty d shells, and TASK averaged −0.7 in oxides and fluorides. VASP gives the levels, and our own scripts find the band edges. Any check in GPAW calls Libxc through a wrapper of our own for LAK and HLE17, and makes some of its PAW files afresh.", "caveats": ["The ground state's runs didn't search the filling of the open d or f shell, so a state of lower energy, perhaps with a gap, may have been missed."]}, "structure": {"cell": {"a": 9.703}, "sites": [["Ga", "4a", 0, 0, 0], ["V", "16e", 0.3938, 0.3938, 0.3938], ["S", "16e", 0.1357, 0.1357, 0.1357], ["S", "16e", 0.6284, 0.6284, 0.6284]], "relaxed_in": "r²SCAN", "starting_structure": "a measured one from the Crystallography Open Database"}, "values": {"band_gap_in_mTASK_in_eV": 0, "excess_of_the_least_direct_gap_over_the_band_gap_in_mTASK_in_eV": null}, "notes_on_the_results": {"notes": ["Band gap in mTASK, by VASP, on the structure and in the magnetic order that r²SCAN gave: none, as the valence and conduction bands overlap, by at least 0.06 eV. It keeps the ground state's symmetry and order of moments, so a gapped state with the orbitals or the charges ordered otherwise would be missed.", "Band gap in r²SCAN itself, by our DFT code in the ground state: none, as the valence and conduction bands overlap, by at least 0.31 eV.", "Moments within atomic spheres in mTASK: V 1.75 μB (r²SCAN has 1.15), S 0.18 μB (r²SCAN has 0.07)."]}, "run_times": {"this_calculation": ["VASP, mTASK ground state and band-edge search, including its r²SCAN start (13 atoms, 5×5×5 k-mesh, spin-polarised): 19 min on 16 vCPUs (Intel Xeon)."]}}